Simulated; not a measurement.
{"formula": "Ca6Bi2AsP", "space_group": "P2_1/c", "property": "point defect", "of": {"defect": "Co on Ca's site", "site": ["Ca", "4e", 0.1447, 0.0444, 0.2525]}, "method": {"name": "r²SCAN+rVV10 supercell at one k-point, searched from several starting structures in PBEsol, corrected for its size, and set against HSE06's band edges", "program": "VASP 6.6.1, with our DFT code for the band edges and the permittivity, and pydefect 0.10.1 for the correction", "known_error": "Twenty-nine levels of Ti to Cu, nearly all in tetrahedral semiconductors, were 0.2 eV from measured ones on average, but both in gaps of over 3.5 eV were 0.8 too high; formation energies were 0.5 eV off for Schottky and Frenkel pairs, nearly all in halides, and a like calculation of neutral oxygen vacancies was 0.8 eV off."}, "notes": ["Charges from +3 to −3 were calculated, in a supercell of 60 atoms whose images lie 10.9 Å apart. There, at one mean-value k-point, away from Γ, VASP relaxed 39 defect structures with PBEsol, and then, with r²SCAN+rVV10, the best at each charge that the defect held. A relaxation stops, often at its first step in the second functional, once it is predicted to gain under 4 meV more in the first or 8 meV in the second, and that gain is counted. One that runs out of steps may have up to 50 meV left. The size correction (after Kumagai and Oba) uses a static permittivity of 17 to 25 by axis. Of three sites it is on the one that is lowest at a charge of +1, by 0.69 and 0.72 eV in PBEsol. Its other charges were started only there, and on another site its levels may differ.", "The remaining notes are on the crystal's structure and ground state.", "Without spin–orbit coupling, the gap in r²SCAN+rVV10 of a compound of Pb, Bi or Po can be far wider than the real one, as it is in PbTe and Bi₂Te₃.", "With spin–orbit coupling a gap in r²SCAN+rVV10 is usually too narrow, so it needn't be nearer the real one than the gap without."], "caution": "Some of these results are doubtful; see the notes after them.", "structure": {"cell": {"a": 7.514, "b": 7.875, "c": 13.065, "beta": 125.12}, "sites": [["Ca", "4e", 0.1447, 0.0444, 0.2525], ["Ca", "4e", 0.2504, 0.6944, 0.054], ["Ca", "4e", 0.3635, 0.1993, 0.0547], ["Bi", "4e", 0.2678, 0.0653, 0.7499], ["As", "2a", 0, 0, 0], ["P", "2d", 0.5, 0, 0.5]], "relaxed_in": "r²SCAN+rVV10", "starting_structure": "a calculated one from the Alexandria database"}, "values": {"host_band_gap_eV": 1.37, "stable_charges": [2, 1, 0, -1], "transition_levels": [{"charges": "+2/+1", "above_valence_band_eV": 0.06, "below_conduction_band_eV": 1.31}, {"charges": "+1/0", "above_valence_band_eV": 0.24, "below_conduction_band_eV": 1.13}, {"charges": "0/-1", "above_valence_band_eV": 1.04, "below_conduction_band_eV": 0.33}], "formation_energy_with_fermi_level_at_valence_band_top_eV": {"+3": 2.07, "+2": 1.75, "+1": 1.8, "0": 2.04, "-1": 3.08, "-2": 5.04}, "formation_energy_with_fermi_level_in_mid_gap_eV": 2.04, "growth_for_these_energies": {"favours_the_defect": "most", "chemical_potentials_from_elements_at_0_K_eV": {"Co": -0.07, "Ca": -1.36}, "in_equilibrium_with": ["the phases into which the crystal would decompose, in its place", "solid Ca₃Bi₂ from our own calculations", "solid Ca₃BiP from OQMD", "solid CaCo₂P₂ from the Materials Project"]}, "unpaired_electrons": {"+2": 1, "+1": null, "0": 3, "-1": 2}, "capture_of_a_carrier": {"charge_before": -1, "captures": "hole", "zero_phonon_line_eV": 1.04, "relaxation_energy_eV": 0.26, "mean_phonon_energy_meV": 22, "huang_rhys_factor": 11.9, "classical_barrier_to_nonradiative_capture_eV": 0.59, "emission_peak_if_radiative_eV": 0.78, "emission_width_at_300_K_eV": 0.28}}, "ground_state": {"method": "r²SCAN+rVV10", "program": "our DFT code", "energy_above_hull_meV_per_atom": 6, "magnetic_order": "none"}, "notes_on_the_results": {"notes": ["Aligned by the mean electrostatic potential, HSE06's valence-band top lies 0.14 eV below r²SCAN+rVV10's, and its conduction-band bottom 0.06 eV below r²SCAN+rVV10's, whose gap is 1.28 eV with the supercell's settings. These values leave out spin–orbit coupling, which narrows the ground state's gap by 0.28 eV. Unless it is said below, a deep level stays put while those edges move, so its depth changes by that edge's shift.", "At a charge of +1, with two unpaired electrons and 86% of the atoms' spin on one Co, it has 1 P at 2.33 Å, 1 As at 2.44 Å and 2 Bi at 2.70 to 2.77 Å, where Ca had 1 P at 2.79 Å, 1 As at 2.84 Å and 2 Bi at 3.21 Å, and lies 0.4 Å off the site, and one Bi atom has moved 0.9 Å towards the defect's site. At a charge of 0, with three unpaired electrons and 90% of the atoms' spin on one Co, it has 1 P at 2.38 Å, 1 As at 2.51 Å and 2 Bi at 2.78 to 2.88 Å, where Ca had 1 P at 2.79 Å, 1 As at 2.84 Å and 2 Bi at 3.21 Å, and lies 0.3 Å off the site, and one Bi atom has moved 0.8 Å towards the defect's site. At a charge of +2, with one unpaired electron and 75% of the atoms' spin on one Co, it has 1 P at 2.31 Å, 1 As at 2.41 Å and 2 Bi at 2.68 Å, where Ca had 1 P at 2.79 Å, 1 As at 2.84 Å and 2 Bi at 3.21 Å, and lies 0.4 Å off the site, and one Bi atom has moved 1.0 Å towards the defect's site. At a charge of −1, with two unpaired electrons and 97% of the atoms' spin on one Co, it has 1 P at 2.39 Å, 1 As at 2.59 Å and 2 Bi at 2.99 Å, where Ca had 1 P at 2.79 Å, 1 As at 2.84 Å and 2 Bi at 3.21 Å, and lies 0.4 Å off the site.", "These energies put the crystal 6 meV per atom above its competing phases of other formulas, which is within the functional's error, so it is taken as level with them, which narrows the chemical potentials' range or fixes them.", "At a charge of −1 the defect can capture a hole from the valence-band top, which frees 1.04 eV. The atoms then move, by 4.0 amu^½ Å in mass-weighted distance, and give 0.26 eV to phonons, so the emission peaks at 0.78 eV. Of that relaxation, 0.10 eV is the correction for the cell's size, mostly for the ions' polarisation beyond it. The motion and its forces are only those within the cell. By the forces that set off that motion, the phonons' mean energy is 22 meV, and so the Huang–Rhys factor is 12. That makes the band 0.18 eV wide at half its height in the cold, and 0.28 eV at 300 K. The two states' parabolas cross 0.59 eV up, which is the classical barrier to capture without light. Any error in HSE06's gap passes into these energies. Stiff modes rule the phonons' mean energy, so the Huang–Rhys factor is a lower bound. This isn't the light of a transition within Co's own d or f shells, which wasn't calculated. In our tests in GaN, this method's emission peaks were 0.15 to 0.9 eV too low.", "At a charge of +3 and −3 at least one starting structure didn't settle, or rearranged the whole cell, and is left out. Where Co has a partly filled d or f shell, its levels are less sure, since r²SCAN misplaces such a shell. The spin isn't settled, since with four unpaired electrons the charge of +1 lies only about 0.01 eV higher than with two. That near the valence-band top, and at so high a charge, (+2/+1) may not lie in the gap at all, given the error of the correction for the cell's size.", "With the Fermi level at the valence-band top, the formation energy is 7.62 eV at a charge of −3. By these runs that charge is never stable, and in a larger cell the defect may not keep it.", "At a charge of +3, where it isn't stable, the last carriers may be the band's own, which only so small a cell holds near the defect. The level (+2/+1) lies inside r²SCAN's own valence band, and would leave the gap if it moved with that edge to HSE06's. The charge +1 is stable by only 0.09 eV, which is within this method's error, so it may not be stable at all. Only the nearest neighbours are listed, so longer bonds may be left out."]}, "run_times": {"this_property": ["Our DFT code, r²SCAN single point (20 atoms, 18 k-points): 19 s on 4 vCPUs (AMD EPYC).", "Our DFT code, r²SCAN single point (20 atoms, 72 k-points): 20 s on 16 vCPUs (AMD EPYC).", "Our DFT code, r²SCAN single point with band energies (20 atoms, 18 k-points, bands at 53 k-points): 23 s on 16 vCPUs (AMD EPYC).", "Our DFT code, r²SCAN single point with band energies (20 atoms, 18 k-points, bands at 5 k-points): 26 s on 4 vCPUs (AMD EPYC).", "Our DFT code, HSE06 single point (20 atoms, 24 k-points): 3.4 min on 32 vCPUs (Intel Xeon).", "Our DFT code, r²SCAN single point with band energies (20 atoms, 36 k-points, bands at 4 k-points): 7 s on 16 vCPUs (AMD EPYC).", "Our DFT code, r²SCAN DFPT Γ-point phonons, permittivity and Born charges with their ground state (20 atoms, 36 k-points, further k-points of its own for the field's response): 4.8 min on 16 vCPUs (Intel Xeon).", "pydefect, finite-size charge corrections, 47 runs: 1 to 4 s each on 4 vCPUs, summing to 1.9 min.", "Its runs, timed or not, include those on the perfect crystal, and any on an element, but not those behind its hull of competing phases."]}}